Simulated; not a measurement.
{"film": "amorphous In–Ga oxide (In:Ga = 1:2)", "defect": "one H in an oxygen vacancy", "method": "Plane-wave PAW DFT in VASP 6.6.1, with the potentials In_d, Ga_d_GW, Zn, O and H, at 450 eV, in a periodic amorphous cell of about 72 metal atoms, made self-consistent at the one k-point (¼, ¼, ¼). Each run begins with a rough one in PBEsol, which in a charged cell gives a BRMIX warning, as it starts from neutral atoms. Every run is a single point at a structure that r²SCAN relaxed in our DFT code, in a cell that a learned potential had quenched. A defect's structure is a minimum from a search about one site. It needn't be the lowest there, nor its charge the stable one. The cell has one defect for about 100 O, and a uniform background cancels any charge. Its O are matched to the perfect film's by the least movement, which also names any vacant site, and a distance from the defect is from the nearest of that site and its H. r²SCAN and LAK are meta-GGAs, and HSE06 is a screened hybrid. A shift is a core electron's binding energy, as XPS sees it, less its element's mean in the perfect cell. An initial-state shift has no hole, and is that of the depth of r²SCAN's 1s level, for the metals too. A shift with the hole comes from the cost in total energy of taking an electron from one atom's O 1s, In 3d, Ga 2p or Zn 2p shell and out of the cell, while the valence electrons relax, without spin, and the atoms and the other core electrons are held. That cost less the 1s level's depth is set against its mean over eight O, or two atoms of that metal, drawn at random from the perfect cell, and the difference is added to the initial-state shift. A defect's cell is aligned with the perfect one on the levels of the half of the atoms that lie furthest from the defect. The atoms described are any hydroxyl's O, the nearest metal to any H on metal and, where electrons are trapped, the nearby metal or pair of metals whose spheres gain most s electrons in r²SCAN. Beside an H, those must also match the metals that hold the electrons in our DFT code. If that leaves no O or no metal, the most changed one is added, which is that within 4 Å whose 1s level the defect moves most, up or down. In, Ga and Zn count as bonded to O within 2.65, 2.35 and 2.5 Å, and to H within 2.45, 2.2 and 2.25, and H to O within 1.3.", "film's_making": "The film is modelled by 8 cubic, periodic and stoichiometric cells of 180 atoms, with no surface and no hydrogen of their own. A learned potential cooled each from a melt, at 10 K/ps from 1,900 to 700 K, at no pressure. r²SCAN relaxed the cells to zero pressure, though a cube keeps a shear stress of about 1 GPa, and aged them: it put a vacancy (neutral, and +2) or a proton at each O, or a hydride beside each metal atom, relaxed, undid that and relaxed again, and kept any form that was over 0.04 eV lower with no O–O or metal–metal bond. A wider search can still find lower ones. A sputtered or ALD film isn't made so, and its structure may differ.", "known_errors": "An initial-state shift can have the wrong sign beside a defect: in our first 450 or so defects, r²SCAN's hole added 0.4 to 1.0 eV at a hydroxyl, and took 0.3 to 1.0 eV from a metal with trapped electrons, 0.2 ± 0.1 from a hydride's metal and 0.1 ± 0.2 from an O beside a vacancy. Beside a charged defect that was alone, with no free carriers, the shifts would be roughly 0.2 eV higher for each positive charge and lower for each negative one, which can be 100% of them, and that isn't added. The few drawn atoms leave the zero of the shifts with a hole unsure by about 0.04 eV, or 8% of a shift of 0.5 eV. In five defects' cells, a cutoff of 600 eV or four k-points moved r²SCAN's shifts by at most 0.01 eV, or 2% of their mean size. Between gases, such shifts were within about 5% of those of PySCF with all electrons, though each metal had only two or three gases. No larger cell was tried, and no second code has repeated a film.", "lab_check": "Against hydroxyls' measured O 1s shifts in eight crystalline hydroxides and oxyhydroxides, r²SCAN's were 14% (0.16 eV) off on average, mostly too small, which passes our bar of 25%. LAK's and HSE06's were 12% off. In amorphous InGaZnO₄, ZnGa₂O₄ and ZnAl₂O₄, seven separations of O 1s from a metal's line, less the same in that metal's own oxide, were 92% (0.23 eV) off in r²SCAN, which misses that bar, though the sources themselves scatter by 0.1 to 0.3 eV. The shifts of metal–metal bonds in GaSe and InSe had the right sign and were 33% too small, but are too few for a test. No shift at a vacancy or a hydride was checked.", "series": "XPS shifts: single H atoms in oxygen vacancies in amorphous In–Ga oxide (In:Ga = 1:2)", "cell": {"name": "cell 8, site 95", "atoms_with_no_defect": "In24 Ga48 O108", "side_Å": 13.18, "film's_density_g/cm³": 5.82}, "charge": "−1", "hydrogen_is": "H on metal", "metals_about_the_vacant_site_in_the_perfect_film": "In2Ga", "atoms_within_4_Å_of_the_defect_or_described_below,_by_their_numbers_in_this_cell,_xyz_in_Å": "the vacant site: -0.30 1.42 0.01; H 179: 0.00 0.00 0.00; In 16: -1.78 1.34 0.68; In 17: 1.65 -0.03 0.47; Ga 41: -0.70 2.10 -1.58; O 82: -2.18 -0.81 0.17; O 124: -0.70 0.24 -2.49; O 102: 0.87 -1.06 2.23; Ga 62: -1.94 -0.86 -1.63; O 87: 2.20 0.48 -1.63; Ga 39: 1.06 -0.49 -2.65; O 125: -1.33 1.17 2.75; O 106: 1.04 -2.16 -1.75; O 132: 2.35 1.66 1.53; O 86: 1.87 3.56 -0.46; Ga 37: 1.71 3.42 1.32; O 95: 0.67 2.78 -2.67; O 144: -2.53 3.20 1.65; O 134: -0.85 4.55 -0.97; In 6: -0.31 -2.77 1.99; Ga 46: -0.21 -0.12 3.43; O 103: 0.19 4.22 1.94; O 152: -3.78 1.68 0.00; O 164: 3.19 -1.39 0.42; O 176: -2.03 2.93 -2.80; Ga 65: 0.89 4.65 -1.72; In 0: 2.82 2.48 -2.06; In 23: -1.61 4.97 1.00", "about_this_form": ["A wider search in r²SCAN has since found a lower form at this site and charge.", "Its H is bonded as at charge +1, and metals nearby trap the two further electrons. Except in Ga-rich films with no In, such forms nearly always lie over their site's form at +1 in HSE06, even with the Fermi level at the conduction edge."], "atoms": [{"line": "O 1s of atom 102", "is": "the most changed O within 4 Å", "neighbours_(and_how_many_O_each_metal_has)": "Ga at 1.86 Å (4 O), In at 2.09 Å (5 O), In at 2.18 Å (4 O)", "from_the_defect_Å": 2.62, "in_the_perfect_film": "Ga at 1.87 Å (4 O), In at 2.08 Å (5 O), In at 2.11 Å (5 O)", "moved_from_there_Å": 0.59, "initial-state_shift_in_r²SCAN_eV": -0.55, "of_which_the_change_from_the_perfect_film_eV": -0.51, "shift_with_the_hole_eV": {"r²SCAN": -0.79, "LAK": -0.79, "HSE06": -0.81}}, {"line": "In 3d of atom 17", "is": "the nearest metal to an H on metal", "neighbours": "O at 2.05, 2.11, 2.18 and 2.23 Å; H at 1.71 Å; nearest metal Ga at 3.21 Å", "from_the_defect_Å": 1.71, "in_the_perfect_film": "O at 2.08, 2.10, 2.11, 2.13 and 2.21 Å; nearest metal Ga at 3.18 Å", "moved_from_there_Å": 0.28, "initial-state_shift_in_r²SCAN_eV": -0.5, "of_which_the_change_from_the_perfect_film_eV": -0.34, "shift_with_the_hole_eV": {"r²SCAN": -0.65, "LAK": -0.69, "HSE06": -0.67}}, {"line": "Ga 2p of atom 41", "is": "a metal with a share of the trapped electrons", "neighbours": "O at 1.87, 1.99 and 2.07 Å; nearest metal In at 2.62 Å", "from_the_defect_Å": 1.78, "in_the_perfect_film": "O at 1.82, 1.85, 1.91, 2.12 and 2.16 Å; nearest metal Ga at 2.88 Å", "moved_from_there_Å": 0.17, "s_electrons_gained_in_r²SCAN": 0.16, "initial-state_shift_in_r²SCAN_eV": 0.22, "of_which_the_change_from_the_perfect_film_eV": -0.1, "shift_with_the_hole_eV": {"r²SCAN": -0.32, "LAK": -0.29, "HSE06": -0.34}}, {"line": "In 3d of atom 16", "is": "a metal with a share of the trapped electrons", "neighbours": "O at 2.13, 2.14, 2.22 and 2.25 Å; H at 2.33 Å; nearest metal Ga at 2.62 Å", "from_the_defect_Å": 1.63, "in_the_perfect_film": "O at 2.07, 2.08, 2.10, 2.14 and 2.21 Å; nearest metal Ga at 2.97 Å", "moved_from_there_Å": 0.57, "s_electrons_gained_in_r²SCAN": 0.09, "initial-state_shift_in_r²SCAN_eV": -0.12, "of_which_the_change_from_the_perfect_film_eV": 0.06, "shift_with_the_hole_eV": {"r²SCAN": -0.52, "LAK": -0.56, "HSE06": -0.55}}], "other_atoms_within_4_Å": {"columns": "the atom (and its neighbours), its distance from the defect in Å, its initial-state shift in r²SCAN, and the change in that from the perfect film, in eV", "rows": ["O 82 (InGa2) 2.34 -0.07 -0.40", "O 124 (Ga3, was InGa3) 2.59 0.45 -0.26", "Ga 62 (4 O) 2.68 0.17 -0.18", "O 87 (In2Ga) 2.78 -0.56 -0.43", "Ga 39 (4 O) 2.89 0.03 -0.21", "O 125 (InGa2) 2.94 -0.14 0.01", "O 106 (InGa2) 2.97 0.17 -0.14", "O 132 (InGa2) 3.06 0.23 0.04", "O 86 (InGa2) 3.09 -0.44 -0.04", "Ga 37 (4 O) 3.12 -0.12 0.03", "O 95 (In2Ga2) 3.16 -0.16 -0.12", "O 144 (In2Ga2) 3.29 -0.62 -0.06", "O 134 (InGa2, was InGa3) 3.33 -0.39 -0.38", "In 6 (5 O) 3.42 -0.01 -0.09", "Ga 46 (4 O) 3.44 -0.59 -0.14", "O 103 (InGa2) 3.44 -0.12 -0.01", "O 152 (InGa2) 3.50 -0.57 -0.34", "O 164 (In2Ga) 3.50 -0.09 -0.01", "O 176 (In2Ga2, was InGa2) 3.64 0.60 0.03", "Ga 65 (6 O) 3.85 -0.30 -0.18", "In 0 (6 O) 3.89 -0.52 -0.16", "In 23 (6 O) 3.92 -0.50 0.00"]}, "initial-state_shifts_in_r²SCAN_of_the_cell's_107_O": {"mean_change_from_the_perfect_film_of_the_15_within_4_Å_eV": -0.17, "greatest_eV": {"here": 0.96, "at_the_same_sites_in_the_perfect_film": 0.97}, "number_over_+0.8_eV": {"here": 3, "at_the_same_sites_in_the_perfect_film": 3}}, "rough_addition_to_the_shifts_beside_the_defect_if_it_were_alone,_with_no_background_or_free_carriers,_as_a_point_charge_in_the_film's_calculated_static_permittivity_eV": -0.2, "mean_seconds_for_one_hole_on_16_vCPUs,_with_the_last_two_starting_from_r²SCAN's_orbitals": {"the start in PBEsol": 306, "r²SCAN": 508, "LAK": 628, "HSE06": 2966}, "run_times": ["r²SCAN ground state, with core levels and field gradients, in VASP, 2 runs (180 atoms): 780 to 852 s each on 16 vCPUs (AMD EPYC).", "single points with a core hole in r²SCAN, then LAK, then HSE06, in VASP, 4 runs (180 atoms): 3,289 to 5,434 s each on 16 vCPUs (AMD EPYC, Intel Xeon).", "LAK ground state, with core levels and field gradients, in VASP (180 atoms): 1,061 s on 16 vCPUs (AMD EPYC).", "HSE06 ground state, with core levels and field gradients, in VASP (180 atoms): 3,252 s on 16 vCPUs (Intel Xeon)."]}